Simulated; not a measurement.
{"formula": "RbCe2CuTe4", "space_group": "Cmcm", "property": "magnetic ground state among collinear orders", "method": {"name": "r²SCAN+rVV10", "program": "dft", "known_error": "On compounds of Ce, Yb and the actinides in our tests, it told rightly whether a magnet has a net moment or is an antiferromagnet in 29 of 41, and gave moments to 30 of 43 that have no magnetic order. Its competing phases and elements may have used any of our builds. Put on one zero, their energies agreed within 0.13 meV per atom in nine of ten, but about one magnetic run in fifty ended in another state."}, "notes": ["The moments are spins alone, and a site's is that within a sphere whose radius is about 0.4 of its atom's shortest bond.", "The values with spin–orbit coupling rest on a further run, with no atom moved and the spins started along c. All the others leave it out. A small change in Ce's spin doesn't show that the coupling matters little.", "r²SCAN leaves the 4f electron of trivalent Ce at the Fermi level, which can make an insulator a metal. A partly filled 4f shell has several states in r²SCAN, and a calculation can end in one that is up to 0.1 eV per atom above the lowest.", "Beside the open 4f shell of trivalent Ce, Eu or Yb, the gap in r²SCAN+rVV10 usually opens at the 4f levels, and was 4 to 8 times too narrow in our tests on five oxides.", "The moment on Ce is the spin alone, without the orbital moment, which opposes the spin and is usually larger."], "caution": "Some of these results are doubtful; see the notes after them.", "structure": {"cell": {"a": 4.509, "b": 15.572, "c": 15.596}, "sites": [["Rb", "4c", 0, 0.1064, 0.25], ["Ce", "8f", 0, 0.364, 0.0618], ["Cu", "4c", 0, 0.8394, 0.25], ["Te", "4a", 0, 0, 0], ["Te", "4c", 0, 0.4298, 0.25], ["Te", "8f", 0, 0.2662, 0.6176]], "relaxed_in": "r²SCAN+rVV10", "starting_structure": "a calculated one from the Open Quantum Materials Database"}, "values": {"magnetic_order": "antiferromagnetic", "kind_of_order_is_decided_in_this_method": false, "net_moment_μB_per_formula_unit": 0.0, "site_moments_μB": {"Ce": [1.05, -1.05]}, "with_spin_orbit": {"sizes_of_spin_moments_μB": {"Ce": 1.04}}, "without_it_on_the_same_k_points": {"sizes_of_spin_moments_μB": {"Ce": 1.05}}, "list_of_orders": [{"order": "spins opposed in half of the Ce–Ce pairs at 4.51 Å, 1/4 at 4.63 Å, half at 5.87 Å and half at 6.48 Å", "energy_meV_per_magnetic_atom": -59}, {"order": "the ground state's order (spins opposed in none of the Ce–Ce pairs at 4.51 Å, all at 4.63 Å, all at 5.87 Å and all at 6.48 Å)", "energy_meV_per_magnetic_atom": -2.6}, {"order": "spins opposed in all of the Ce–Ce pairs at 4.51 Å, half at 4.63 Å, all at 5.87 Å and all at 6.48 Å", "energy_meV_per_magnetic_atom": -2.5}, {"order": "spins opposed in all of the Ce–Ce pairs at 4.51 Å, half at 4.63 Å, all at 5.87 Å and none at 6.48 Å", "energy_meV_per_magnetic_atom": -2.1}, {"order": "parallel spins", "energy_meV_per_magnetic_atom": 0}]}, "ground_state": {"method": "r²SCAN+rVV10", "program": "dft", "energy_above_hull_meV_per_atom": 12}, "notes_on_the_results": {"notes": ["A run with spin–orbit coupling can settle in several states, so it was started both afresh and from the saved density of a run without the coupling. The start from the density gives the values with the coupling, since it ended 58 meV per Ce atom below the fresh start, which had a gap of 0.53 eV. These starts can't rule out a still lower state. Each run that read the density was on the DFT code, and its time includes a repeat of the run that saved it.", "By their coarse meshes of k-points, the list's energies can be several meV off.", "The magnetic order is undecided, since the states that were compared may fill their orbitals differently. The values are for the one that ends lowest. Spins are parallel out to 4.51 Å, and opposed in all of the Ce–Ce pairs at 4.63 Å and in all at 4.65 Å. The spins form alternating (001) layers, 1.9 to 5.9 Å apart. The pairs that Te bridges at over 140° are Ce–Te–Ce at 5.87 Å (142°) and 6.48 Å (180°), all opposed.", "This is the lowest state found from 15 collinear starts. The list's distances and energies, per Ce, are from rougher runs with fewer k-points, on the structure relaxed from parallel spins. With the full k-points, and relaxed only where that promised a gain, this state lies 60 meV per Ce below parallel spins. Relaxing this order promised next to no gain, so its structure is the one to which the parallel start relaxed. The order that is lowest in the list ends 1.0 meV per Ce above this one. The list leaves out further states, from −2.1 up.", "In our runs on such 4f spins, the parallel order and the best opposed one mostly lie within a few meV, so a difference this large probably comes from another filling of the 4f orbitals. So the order is in doubt."]}}